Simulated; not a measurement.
{"formula": "Hf2CuGe4", "space_group": "Cmcm", "property": "surface energy and work function", "of": {"face": "(1 1 0)", "termination": "Hf, with Ge at 0.25 Å, Ge at 0.58 Å and Cu at 0.76 Å beneath it as cut"}, "method": {"name": "r²SCAN on a slab", "program": "dft", "known_error": "In our r²SCAN tests, work functions were 0.2 eV too low on average and up to 0.7 (37 faces of 16 crystals), and five elements' mean surface energies within 21% of measurement; compounds' are untested."}, "notes": ["The surface stress is rough: in our test on one face of a metal, it went from 0.8 to 1.9 N/m with the mesh and the thickness.", "The cut breaks 22.3 Hf–Ge (2.75 to 3.13 Å), 6.4 Ge–Ge (2.66 Å), 3.2 Cu–Cu (2.66 Å), 3.2 Cu–Ge (2.46 Å), 3.2 Hf–Cu (3.05 Å) and 3.2 Hf–Hf (3.70 Å) bonds per nm², for the two new faces together.", "The slab is bare and stoichiometric. A learned potential (PET-OMat) chose its cut and starting positions, from which r²SCAN relaxed it. A reconstruction may have been missed, and no other thickness was tried.", "The values leave out spin–orbit coupling."], "values": {"surface_energy_J_per_m2": 1.74, "work_function_eV": 3.95, "tensile_surface_stress_averaged_over_directions_N_per_m": 0.9, "outer_atoms_move_out_from_slab_middle_A": {"Hf": -0.33}}, "structure": {"cell": {"a": 3.775, "b": 33.228, "c": 3.754}, "sites": [["Hf", "4c", 0, 0.0479, 0.25], ["Hf", "4c", 0, 0.3222, 0.25], ["Cu", "4c", 0, 0.7499, 0.25], ["Ge", "4c", 0, 0.2024, 0.25], ["Ge", "4c", 0, 0.473, 0.25], ["Ge", "4c", 0, 0.6132, 0.25], ["Ge", "4c", 0, 0.8865, 0.25]], "relaxed_in": "r²SCAN", "starting_structure": "a measured one from the Crystallography Open Database", "slab": {"atoms": 42, "thickness_A": 11.3, "surface_cell": {"a": 3.75, "b": 16.72, "gamma": 90.0}}}, "ground_state": {"method": "r²SCAN", "program": "dft", "energy_above_hull_meV_per_atom": 0, "magnetic_order": "none"}, "run_times": {"this_property": ["The learned potential PET-OMat, first guess at the structure, which DFT may not use (14 atoms): 11 s on 4 vCPUs (AMD EPYC).", "The learned potential PET-OMat, screening and relaxations of candidate slabs, 4 runs (at most 112 atoms): from 22 s (1 face) to 6.3 min (15 faces) on 16 vCPUs, summing to 8.3 min.", "r²SCAN relaxation in a fixed cell, 3 runs (cell with vacuum): from 17 s (14 atoms, 100 k-points, 5 steps) to 2.3 min (42 atoms, 30 k-points, 7 steps) on 16 vCPUs (AMD EPYC), summing to 4.8 min.", "r²SCAN single point, 5 runs: from 17 s (14 atoms, 225 k-points, cell with vacuum) to 92 s (42 atoms, 60 k-points, cell with vacuum) on 16 vCPUs (AMD EPYC), summing to 4.9 min.", "r²SCAN single point (14 atoms, 900 k-points): 3.3 min on 4 vCPUs (Intel Xeon Platinum 8488C).", "Together these used 5.0 vCPU-hours.", "These runs were for 3 cuts of its faces together."]}}